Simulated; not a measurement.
{"series": "W in the voids of amorphous conductors", "what_changes": "the host", "about": "These values are gathered from the members' own records, and the series may have further members that aren't given here. A pair of members is compared in the methods that have both. The methods disagree on it if two put it in opposite orders, each by more than any stated margin, and it's otherwise too close to tell if one is within that margin. Signs are counted likewise. A percentage is null where the mean size is within the margin. Agreement between methods doesn't show that they're right.", "quantities": [{"quantity": "the mean solution energy of an extra atom that was put into a void, against its element, in eV", "methods_and_checks": [{"for": ["amorphous Al₆₀Ti₄₀", "amorphous Co₅₀Ta₅₀", "amorphous Co₅₀Ti₅₀", "amorphous Co₅₅W₄₅", "amorphous Cu₅₀Ta₅₀", "amorphous Cu₅₀Zr₅₀", "amorphous Ir₄₅Ta₅₅", "amorphous Ni₅₀Ta₅₀", "amorphous Ni₅₀Zr₅₀", "amorphous Ni₅₅W₄₅", "amorphous Ni₆₀Nb₄₀", "amorphous Ru₅₀Ta₅₀", "amorphous Ru₅₀Ti₅₀", "amorphous Ru₅₀Zr₅₀", "amorphous Ru₇₀Ta₃₀", "amorphous Ti₆₀Ni₄₀"], "about": "Plane-wave PAW DFT, on paths that a learned potential proposed, in cells of 100 to 120 atoms that learned potentials quenched. The other methods are single points on them, and PBEsol's and RPBE's are scaled to their own volumes. This missed its check. In 16 scored cases in glasses of metals alone, the main method's mean barrier was on average 48% from the measured activation energy of diffusion (Hahn et al., 1987; Dörner and Mehrer, 1991; Sharma et al., 1994; Faupel et al., 2003; Rigoni et al., 2024), and too low in all, where our mark was 20%. So these single hops' barriers and rates shouldn't be taken for those of long-range diffusion. Changes between guests in one glass were off by a mean of 0.18 eV, or 65% of their measured size, and 8 of the 8 over 0.3 eV had the right sign. Ag's mean barrier in CuZr was 32% over a doubtful measurement that we had set aside beforehand. No solution energy was checked. Sites differ, so in nitrides and carbides a case's mean solution energy has a standard error of about 0.24 eV (34% of its typical size), and its mean barrier one of 0.23 eV (18%). In other hosts those are 0.16 eV (26%) and 0.18 eV (16%)."}, {"for": ["amorphous Co₂₀Fe₆₀B₂₀", "amorphous Co₆₉W₁₄P₁₇", "amorphous Ni₈₀P₂₀", "amorphous Pd₇₈Cu₆Si₁₆", "amorphous Pd₈₀Si₂₀", "amorphous Ru₇₂B₂₈", "amorphous Ru₈₀P₂₀"], "about": "Plane-wave PAW DFT, on paths that a learned potential proposed, in cells of 100 to 120 atoms that learned potentials quenched. The other methods are single points on them, and PBEsol's and RPBE's are scaled to their own volumes. This missed its check. In 16 scored cases in Pd–Cu–Si and Fe–Ni–B glasses, the main method's mean barrier was on average 58% from the measured activation energy of diffusion (as tabulated by Faupel et al., Rev. Mod. Phys., 2003), and too low in all, where our mark was 25%. So these single hops' barriers and rates shouldn't be taken for those of long-range diffusion. Changes between guests in one glass were off by a mean of 0.84 eV, or 95% of their measured size, and 29 of the 45 over 0.3 eV had the right sign. No solution energy was checked. Sites differ, so in nitrides and carbides a case's mean solution energy has a standard error of about 0.24 eV (34% of its typical size), and its mean barrier one of 0.23 eV (18%). In other hosts those are 0.16 eV (26%) and 0.18 eV (16%)."}, {"for": ["amorphous Hf₄₁Si₁₁N₄₈", "amorphous MoN", "amorphous Mo₂C", "amorphous Mo₃₆Si₁₈N₄₆", "amorphous NbN", "amorphous Ru₃₇Ta₃₇N₂₆", "amorphous Ru₄₆W₂₈N₂₆", "amorphous TaB₂", "amorphous TaC", "amorphous TaN", "amorphous Ta₂N", "amorphous Ta₃₆Si₁₄N₅₀", "amorphous Ta₃₉Al₁₄N₄₇", "amorphous Ta₄N", "amorphous Ta₄N₅", "amorphous Ta₄₀W₃₅Si₂₅", "amorphous Ta₅₀C₂₅N₂₅", "amorphous Ta₅₀Si₂₀N₃₀", "amorphous Ta₇₅Si₂₅", "amorphous TiB₂", "amorphous TiN", "amorphous TiSi", "amorphous Ti₃₅Al₁₅N₅₀", "amorphous Ti₃₅Si₂₂N₄₃", "amorphous Ti₃₇Al₂₇C₃₆", "amorphous Ti₃₈B₂₅N₃₇", "amorphous Ti₄₂C₁₇N₄₁", "amorphous Ti₄₂Si₈N₅₀", "amorphous Ti₄₇N₃₃O₂₀", "amorphous VN", "amorphous WN", "amorphous WSi₂", "amorphous W₂C", "amorphous W₂N", "amorphous W₃₆Si₁₄N₅₀", "amorphous W₃₉Si₂₃N₃₈", "amorphous W₄N", "amorphous W₅₀Si₂₀N₃₀", "amorphous W₆₄B₂₀N₁₆", "amorphous Zr₄₁Si₁₁N₄₈"], "about": "Plane-wave PAW DFT, on paths that a learned potential proposed, in cells of 100 to 120 atoms that learned potentials quenched. The other methods are single points on them, and PBEsol's and RPBE's are scaled to their own volumes. This missed its check. It rests on three loose measurements of Cu's activation energy, with a mark of 25% on average. The last probably includes the energy of solution, and our mean top over the element is 58% under it. We found no value that we could use for amorphous Ta–N, Ta–Si–N, Ti–Si–N, W–N or a carbide. In 32 scored cases in metallic glasses the same barrier was on average 53% off, and too low in all. So these single hops' barriers and rates shouldn't be taken for those of long-range diffusion. No solution energy was checked. Sites differ, so in nitrides and carbides a case's mean solution energy has a standard error of about 0.24 eV (34% of its typical size), and its mean barrier one of 0.23 eV (18%). In other hosts those are 0.16 eV (26%) and 0.18 eV (16%)."}], "members": [{"member": "amorphous Al₆₀Ti₄₀"}, {"member": "amorphous Co₂₀Fe₆₀B₂₀"}, {"member": "amorphous Co₅₀Ta₅₀"}, {"member": "amorphous Co₅₀Ti₅₀"}, {"member": "amorphous Co₅₅W₄₅"}, {"member": "amorphous Co₆₉W₁₄P₁₇"}, {"member": "amorphous Cu₅₀Ta₅₀", "note": "In 4 of 6 places it took a host atom's site.", "r²SCAN": 1.16, "PBEsol": 1.11, "RPBE": 1.12}, {"member": "amorphous Cu₅₀Zr₅₀", "note": "In 2 of 6 places it took a host atom's site. Its record has doubts on 1 of 6 places.", "r²SCAN": 1.25, "PBEsol": 1.19, "RPBE": 1.15}, {"member": "amorphous Hf₄₁Si₁₁N₄₈", "r²SCAN": 2.0, "PBEsol": 1.38, "RPBE": 2.03}, {"member": "amorphous Ir₄₅Ta₅₅", "note": "In 2 of 6 places it took a host atom's site.", "r²SCAN": 0.84, "PBEsol": 0.49, "RPBE": 0.7}, {"member": "amorphous MoN"}, {"member": "amorphous Mo₂C", "note": "In 2 of 6 places it took a host atom's site. Its record has doubts on 2 of 6 places.", "r²SCAN": 1.24, "RPBE": 1.14}, {"member": "amorphous Mo₃₆Si₁₈N₄₆"}, {"member": "amorphous NbN", "note": "In 1 of 6 places it took a host atom's site. Its record has doubts on 4 of 6 places.", "PBEsol": 0.77, "RPBE": 1.31}, {"member": "amorphous Ni₅₀Ta₅₀", "note": "In 6 of 6 places it took a host atom's site.", "r²SCAN": 1.31, "PBEsol": 1.22, "RPBE": 1.19}, {"member": "amorphous Ni₅₀Zr₅₀", "note": "In 4 of 6 places it took a host atom's site.", "r²SCAN": 1.19, "PBEsol": 1.1, "RPBE": 1.16}, {"member": "amorphous Ni₅₅W₄₅", "note": "In 6 of 6 places it took a host atom's site. Its record has doubts on 1 of 6 places.", "PBEsol": 0.82, "RPBE": 0.83}, {"member": "amorphous Ni₆₀Nb₄₀", "note": "In 5 of 6 places it took a host atom's site. Its record has doubts on 1 of 6 places.", "r²SCAN": 1.01, "PBEsol": 0.97, "RPBE": 0.95}, {"member": "amorphous Ni₈₀P₂₀"}, {"member": "amorphous Pd₇₈Cu₆Si₁₆", "note": "In 3 of 6 places it took a host atom's site.", "RPBE": 1.07}, {"member": "amorphous Pd₈₀Si₂₀", "note": "In 1 of 6 places it took a host atom's site.", "r²SCAN": 1.59, "PBEsol": 1.21, "RPBE": 1.4}, {"member": "amorphous Ru₃₇Ta₃₇N₂₆", "note": "In 2 of 6 places it took a host atom's site.", "r²SCAN": 1.36, "PBEsol": 0.97, "RPBE": 1.22}, {"member": "amorphous Ru₄₆W₂₈N₂₆", "note": "In 1 of 6 places it took a host atom's site.", "r²SCAN": 0.35, "PBEsol": 0.14, "RPBE": 0.5}, {"member": "amorphous Ru₅₀Ta₅₀", "note": "In 2 of 6 places it took a host atom's site. Its record has doubts on 1 of 6 places.", "r²SCAN": 1.07, "PBEsol": 0.87, "RPBE": 0.92}, {"member": "amorphous Ru₅₀Ti₅₀", "note": "5 of 6 places gave a value. In 1 of 6 places it took a host atom's site. Its record has doubts on 1 of 6 places.", "PBEsol": 0.78, "RPBE": 0.8}, {"member": "amorphous Ru₅₀Zr₅₀", "note": "In 2 of 6 places it took a host atom's site. Its record has doubts on 1 of 6 places.", "r²SCAN": 1.13, "PBEsol": 0.97, "RPBE": 1.0}, {"member": "amorphous Ru₇₀Ta₃₀", "note": "In 2 of 6 places it took a host atom's site. Its record has doubts on 1 of 6 places.", "r²SCAN": 0.33, "PBEsol": 0.3, "RPBE": 0.28}, {"member": "amorphous Ru₇₂B₂₈", "note": "In 4 of 6 places it took a host atom's site.", "PBEsol": 0.76, "RPBE": 0.72}, {"member": "amorphous Ru₈₀P₂₀", "note": "In 3 of 6 places it took a host atom's site. Its record has doubts on 1 of 6 places.", "r²SCAN": 0.62, "PBEsol": 0.52, "RPBE": 0.53}, {"member": "amorphous TaB₂", "note": "In 2 of 6 places it took a host atom's site. Its record has doubts on 2 of 6 places.", "PBEsol": 0.21, "RPBE": 0.45}, {"member": "amorphous TaC", "note": "In 1 of 6 places it took a host atom's site. Its record has doubts on 4 of 6 places.", "PBEsol": -0.83, "RPBE": -0.32}, {"member": "amorphous TaN", "note": "Its record has doubts on 4 of 6 places.", "r²SCAN": 1.32, "PBEsol": 0.78}, {"member": "amorphous Ta₂N", "note": "Its record has doubts on 2 of 6 places.", "r²SCAN": 0.55, "PBEsol": 0.21, "RPBE": 0.52}, {"member": "amorphous Ta₃₆Si₁₄N₅₀", "note": "In 1 of 6 places it took a host atom's site. Its record has doubts on 4 of 6 places.", "PBEsol": 0.77, "RPBE": 1.41}, {"member": "amorphous Ta₃₉Al₁₄N₄₇", "note": "In 1 of 6 places it took a host atom's site. Its record has doubts on 1 of 6 places.", "r²SCAN": 2.51, "PBEsol": 2.1, "RPBE": 2.33}, {"member": "amorphous Ta₄N", "note": "In 2 of 6 places it took a host atom's site.", "PBEsol": 0.26, "RPBE": 0.33}, {"member": "amorphous Ta₄N₅", "note": "Its record has doubts on 1 of 6 places.", "PBEsol": 0.86, "RPBE": 1.47}, {"member": "amorphous Ta₄₀W₃₅Si₂₅", "note": "In 1 of 6 places it took a host atom's site. Its record has doubts on 4 of 6 places.", "r²SCAN": 1.46, "PBEsol": 1.37, "RPBE": 1.38}, {"member": "amorphous Ta₅₀C₂₅N₂₅", "note": "Its record has doubts on 2 of 6 places.", "r²SCAN": 0.65, "PBEsol": 0.14, "RPBE": 0.62}, {"member": "amorphous Ta₅₀Si₂₀N₃₀", "note": "In 1 of 6 places it took a host atom's site. Its record has doubts on 1 of 6 places.", "PBEsol": 0.8}, {"member": "amorphous Ta₇₅Si₂₅", "note": "In 2 of 6 places it took a host atom's site.", "r²SCAN": 1.5, "RPBE": 1.38}, {"member": "amorphous TiB₂", "note": "In 3 of 6 places it took a host atom's site. Its record has doubts on 3 of 6 places.", "PBEsol": -0.9, "RPBE": -0.57}, {"member": "amorphous TiN", "note": "Its record has doubts on 2 of 4 places.", "r²SCAN": 1.52, "RPBE": 1.48}, {"member": "amorphous TiSi", "note": "In 1 of 6 places it took a host atom's site.", "r²SCAN": 0.39, "PBEsol": 0.41, "RPBE": 0.4}, {"member": "amorphous Ti₃₅Al₁₅N₅₀", "r²SCAN": 1.87, "PBEsol": 0.99, "RPBE": 1.83}, {"member": "amorphous Ti₃₅Si₂₂N₄₃"}, {"member": "amorphous Ti₃₇Al₂₇C₃₆", "note": "In 3 of 6 places it took a host atom's site. Its record has doubts on 2 of 6 places.", "r²SCAN": 0.99, "PBEsol": 0.84}, {"member": "amorphous Ti₃₈B₂₅N₃₇", "note": "In 1 of 6 places it took a host atom's site. Its record has doubts on 1 of 6 places.", "r²SCAN": 0.89, "PBEsol": 0.28, "RPBE": 0.91}, {"member": "amorphous Ti₄₂C₁₇N₄₁", "note": "Its record has doubts on 1 of 6 places.", "PBEsol": 0.44, "RPBE": 1.13}, {"member": "amorphous Ti₄₂Si₈N₅₀", "note": "In 1 of 6 places it took a host atom's site. Its record has doubts on 1 of 6 places.", "r²SCAN": 1.09, "PBEsol": 0.55, "RPBE": 1.11}, {"member": "amorphous Ti₄₇N₃₃O₂₀", "r²SCAN": 2.43, "PBEsol": 1.86, "RPBE": 2.49}, {"member": "amorphous Ti₆₀Ni₄₀"}, {"member": "amorphous VN"}, {"member": "amorphous WN", "r²SCAN": 0.59, "PBEsol": 0.14, "RPBE": 0.8}, {"member": "amorphous WSi₂", "note": "Its record has doubts on 1 of 6 places.", "r²SCAN": 0.03, "PBEsol": -0.11, "RPBE": 0.01}, {"member": "amorphous W₂C", "note": "In 3 of 6 places it took a host atom's site. Its record has doubts on 3 of 6 places.", "PBEsol": 0.87, "RPBE": 1.01}, {"member": "amorphous W₂N", "note": "In 1 of 6 places it took a host atom's site. Its record has doubts on 1 of 6 places.", "r²SCAN": 0.58, "PBEsol": 0.27, "RPBE": 0.61}, {"member": "amorphous W₃₆Si₁₄N₅₀", "note": "In 1 of 6 places it took a host atom's site. Its record has doubts on 2 of 6 places.", "r²SCAN": 0.55, "PBEsol": 0.34, "RPBE": 0.94}, {"member": "amorphous W₃₉Si₂₃N₃₈", "note": "Its record has doubts on 3 of 6 places.", "r²SCAN": 0.25, "PBEsol": -0.11, "RPBE": 0.34}, {"member": "amorphous W₄N", "note": "In 1 of 6 places it took a host atom's site. Its record has doubts on 1 of 6 places.", "r²SCAN": 1.23, "PBEsol": 1.16, "RPBE": 1.18}, {"member": "amorphous W₅₀Si₂₀N₃₀", "note": "Its record has doubts on 2 of 6 places.", "r²SCAN": 0.73, "PBEsol": 0.4, "RPBE": 0.71}, {"member": "amorphous W₆₄B₂₀N₁₆", "note": "In 1 of 6 places it took a host atom's site. Its record has doubts on 1 of 6 places.", "r²SCAN": 0.63, "PBEsol": 0.42, "RPBE": 0.62}, {"member": "amorphous Zr₄₁Si₁₁N₄₈", "note": "In 1 of 6 places it took a host atom's site.", "PBEsol": 1.11, "RPBE": 1.67}]}, {"quantity": "the mean barrier of the lowest single hop that was found from where it came to rest, in eV", "methods_and_checks": [{"for": ["amorphous Al₆₀Ti₄₀", "amorphous Co₅₀Ta₅₀", "amorphous Co₅₀Ti₅₀", "amorphous Co₅₅W₄₅", "amorphous Cu₅₀Ta₅₀", "amorphous Cu₅₀Zr₅₀", "amorphous Ir₄₅Ta₅₅", "amorphous Ni₅₀Ta₅₀", "amorphous Ni₅₀Zr₅₀", "amorphous Ni₅₅W₄₅", "amorphous Ni₆₀Nb₄₀", "amorphous Ru₅₀Ta₅₀", "amorphous Ru₅₀Ti₅₀", "amorphous Ru₅₀Zr₅₀", "amorphous Ru₇₀Ta₃₀", "amorphous Ti₆₀Ni₄₀"], "about": "Plane-wave PAW DFT, on paths that a learned potential proposed, in cells of 100 to 120 atoms that learned potentials quenched. The other methods are single points on them, and PBEsol's and RPBE's are scaled to their own volumes. This missed its check. In 16 scored cases in glasses of metals alone, the main method's mean barrier was on average 48% from the measured activation energy of diffusion (Hahn et al., 1987; Dörner and Mehrer, 1991; Sharma et al., 1994; Faupel et al., 2003; Rigoni et al., 2024), and too low in all, where our mark was 20%. So these single hops' barriers and rates shouldn't be taken for those of long-range diffusion. Changes between guests in one glass were off by a mean of 0.18 eV, or 65% of their measured size, and 8 of the 8 over 0.3 eV had the right sign. Ag's mean barrier in CuZr was 32% over a doubtful measurement that we had set aside beforehand. No solution energy was checked. Sites differ, so in nitrides and carbides a case's mean solution energy has a standard error of about 0.24 eV (34% of its typical size), and its mean barrier one of 0.23 eV (18%). In other hosts those are 0.16 eV (26%) and 0.18 eV (16%)."}, {"for": ["amorphous Co₂₀Fe₆₀B₂₀", "amorphous Co₆₉W₁₄P₁₇", "amorphous Ni₈₀P₂₀", "amorphous Pd₇₈Cu₆Si₁₆", "amorphous Pd₈₀Si₂₀", "amorphous Ru₇₂B₂₈", "amorphous Ru₈₀P₂₀"], "about": "Plane-wave PAW DFT, on paths that a learned potential proposed, in cells of 100 to 120 atoms that learned potentials quenched. The other methods are single points on them, and PBEsol's and RPBE's are scaled to their own volumes. This missed its check. In 16 scored cases in Pd–Cu–Si and Fe–Ni–B glasses, the main method's mean barrier was on average 58% from the measured activation energy of diffusion (as tabulated by Faupel et al., Rev. Mod. Phys., 2003), and too low in all, where our mark was 25%. So these single hops' barriers and rates shouldn't be taken for those of long-range diffusion. Changes between guests in one glass were off by a mean of 0.84 eV, or 95% of their measured size, and 29 of the 45 over 0.3 eV had the right sign. No solution energy was checked. Sites differ, so in nitrides and carbides a case's mean solution energy has a standard error of about 0.24 eV (34% of its typical size), and its mean barrier one of 0.23 eV (18%). In other hosts those are 0.16 eV (26%) and 0.18 eV (16%)."}, {"for": ["amorphous Hf₄₁Si₁₁N₄₈", "amorphous MoN", "amorphous Mo₂C", "amorphous Mo₃₆Si₁₈N₄₆", "amorphous NbN", "amorphous Ru₃₇Ta₃₇N₂₆", "amorphous Ru₄₆W₂₈N₂₆", "amorphous TaB₂", "amorphous TaC", "amorphous TaN", "amorphous Ta₂N", "amorphous Ta₃₆Si₁₄N₅₀", "amorphous Ta₃₉Al₁₄N₄₇", "amorphous Ta₄N", "amorphous Ta₄N₅", "amorphous Ta₄₀W₃₅Si₂₅", "amorphous Ta₅₀C₂₅N₂₅", "amorphous Ta₅₀Si₂₀N₃₀", "amorphous Ta₇₅Si₂₅", "amorphous TiB₂", "amorphous TiN", "amorphous TiSi", "amorphous Ti₃₅Al₁₅N₅₀", "amorphous Ti₃₅Si₂₂N₄₃", "amorphous Ti₃₇Al₂₇C₃₆", "amorphous Ti₃₈B₂₅N₃₇", "amorphous Ti₄₂C₁₇N₄₁", "amorphous Ti₄₂Si₈N₅₀", "amorphous Ti₄₇N₃₃O₂₀", "amorphous VN", "amorphous WN", "amorphous WSi₂", "amorphous W₂C", "amorphous W₂N", "amorphous W₃₆Si₁₄N₅₀", "amorphous W₃₉Si₂₃N₃₈", "amorphous W₄N", "amorphous W₅₀Si₂₀N₃₀", "amorphous W₆₄B₂₀N₁₆", "amorphous Zr₄₁Si₁₁N₄₈"], "about": "Plane-wave PAW DFT, on paths that a learned potential proposed, in cells of 100 to 120 atoms that learned potentials quenched. The other methods are single points on them, and PBEsol's and RPBE's are scaled to their own volumes. This missed its check. It rests on three loose measurements of Cu's activation energy, with a mark of 25% on average. The last probably includes the energy of solution, and our mean top over the element is 58% under it. We found no value that we could use for amorphous Ta–N, Ta–Si–N, Ti–Si–N, W–N or a carbide. In 32 scored cases in metallic glasses the same barrier was on average 53% off, and too low in all. So these single hops' barriers and rates shouldn't be taken for those of long-range diffusion. No solution energy was checked. Sites differ, so in nitrides and carbides a case's mean solution energy has a standard error of about 0.24 eV (34% of its typical size), and its mean barrier one of 0.23 eV (18%). In other hosts those are 0.16 eV (26%) and 0.18 eV (16%)."}], "members": [{"member": "amorphous Al₆₀Ti₄₀"}, {"member": "amorphous Co₂₀Fe₆₀B₂₀"}, {"member": "amorphous Co₅₀Ta₅₀"}, {"member": "amorphous Co₅₀Ti₅₀"}, {"member": "amorphous Co₅₅W₄₅"}, {"member": "amorphous Co₆₉W₁₄P₁₇"}, {"member": "amorphous Cu₅₀Ta₅₀", "note": "In 4 of 6 places it took a host atom's site.", "r²SCAN": 1.31, "PBEsol": 1.23, "RPBE": 1.11}, {"member": "amorphous Cu₅₀Zr₅₀", "note": "In 2 of 6 places it took a host atom's site. Its record has doubts on 1 of 6 places.", "r²SCAN": 0.91, "RPBE": 0.85}, {"member": "amorphous Hf₄₁Si₁₁N₄₈", "r²SCAN": 1.48, "PBEsol": 1.53, "RPBE": 1.4}, {"member": "amorphous Ir₄₅Ta₅₅", "note": "In 2 of 6 places it took a host atom's site.", "r²SCAN": 1.62, "PBEsol": 1.67, "RPBE": 1.51}, {"member": "amorphous MoN", "note": "Its record has doubts on 1 of 6 places.", "r²SCAN": 1.23, "PBEsol": 1.27, "RPBE": 1.07}, {"member": "amorphous Mo₂C", "note": "In 2 of 6 places it took a host atom's site. Its record has doubts on 2 of 6 places.", "PBEsol": 2.18, "RPBE": 2.11}, {"member": "amorphous Mo₃₆Si₁₈N₄₆"}, {"member": "amorphous NbN", "note": "In 1 of 6 places it took a host atom's site. Its record has doubts on 4 of 6 places.", "r²SCAN": 1.97, "PBEsol": 2.0, "RPBE": 1.79}, {"member": "amorphous Ni₅₀Ta₅₀", "note": "In 6 of 6 places it took a host atom's site.", "r²SCAN": 1.32, "PBEsol": 1.27, "RPBE": 1.18}, {"member": "amorphous Ni₅₀Zr₅₀", "note": "In 4 of 6 places it took a host atom's site.", "r²SCAN": 1.23, "PBEsol": 1.24, "RPBE": 1.13}, {"member": "amorphous Ni₅₅W₄₅", "note": "In 6 of 6 places it took a host atom's site. Its record has doubts on 1 of 6 places.", "r²SCAN": 2.31, "RPBE": 2.11}, {"member": "amorphous Ni₆₀Nb₄₀", "note": "In 5 of 6 places it took a host atom's site. Its record has doubts on 1 of 6 places.", "r²SCAN": 1.69, "PBEsol": 1.67, "RPBE": 1.54}, {"member": "amorphous Ni₈₀P₂₀"}, {"member": "amorphous Pd₇₈Cu₆Si₁₆", "note": "In 3 of 6 places it took a host atom's site.", "r²SCAN": 0.9, "PBEsol": 0.97, "RPBE": 0.85}, {"member": "amorphous Pd₈₀Si₂₀", "note": "In 1 of 6 places it took a host atom's site.", "r²SCAN": 1.03, "PBEsol": 1.07, "RPBE": 0.96}, {"member": "amorphous Ru₃₇Ta₃₇N₂₆", "note": "In 2 of 6 places it took a host atom's site.", "r²SCAN": 1.62, "PBEsol": 1.66, "RPBE": 1.52}, {"member": "amorphous Ru₄₆W₂₈N₂₆", "note": "In 1 of 6 places it took a host atom's site.", "RPBE": 1.31}, {"member": "amorphous Ru₅₀Ta₅₀", "note": "In 2 of 6 places it took a host atom's site. Its record has doubts on 1 of 6 places.", "r²SCAN": 1.45, "PBEsol": 1.5, "RPBE": 1.36}, {"member": "amorphous Ru₅₀Ti₅₀", "note": "5 of 6 places gave a value. In 1 of 6 places it took a host atom's site. Its record has doubts on 1 of 6 places.", "r²SCAN": 1.19, "RPBE": 1.16}, {"member": "amorphous Ru₅₀Zr₅₀", "note": "In 2 of 6 places it took a host atom's site. Its record has doubts on 1 of 6 places.", "r²SCAN": 1.01, "PBEsol": 1.18, "RPBE": 1.0}, {"member": "amorphous Ru₇₀Ta₃₀", "note": "In 2 of 6 places it took a host atom's site. Its record has doubts on 1 of 6 places.", "PBEsol": 1.87}, {"member": "amorphous Ru₇₂B₂₈", "note": "In 4 of 6 places it took a host atom's site.", "PBEsol": 1.97, "RPBE": 1.8}, {"member": "amorphous Ru₈₀P₂₀", "note": "In 3 of 6 places it took a host atom's site. Its record has doubts on 1 of 6 places.", "PBEsol": 1.5, "RPBE": 1.34}, {"member": "amorphous TaB₂", "note": "In 2 of 6 places it took a host atom's site. Its record has doubts on 2 of 6 places.", "r²SCAN": 3.0, "PBEsol": 3.04, "RPBE": 2.85}, {"member": "amorphous TaC", "note": "In 1 of 6 places it took a host atom's site. Its record has doubts on 4 of 6 places.", "r²SCAN": 2.05, "PBEsol": 2.03, "RPBE": 1.93}, {"member": "amorphous TaN", "note": "Its record has doubts on 4 of 6 places.", "r²SCAN": 1.94, "PBEsol": 1.91, "RPBE": 1.83}, {"member": "amorphous Ta₂N", "note": "Its record has doubts on 2 of 6 places.", "PBEsol": 2.0, "RPBE": 1.68}, {"member": "amorphous Ta₃₆Si₁₄N₅₀", "note": "In 1 of 6 places it took a host atom's site. Its record has doubts on 4 of 6 places.", "RPBE": 1.79}, {"member": "amorphous Ta₃₉Al₁₄N₄₇", "note": "In 1 of 6 places it took a host atom's site. Its record has doubts on 1 of 6 places.", "r²SCAN": 1.32, "PBEsol": 1.15, "RPBE": 1.19}, {"member": "amorphous Ta₄N", "note": "In 2 of 6 places it took a host atom's site.", "r²SCAN": 2.54, "PBEsol": 2.49, "RPBE": 2.35}, {"member": "amorphous Ta₄N₅", "note": "Its record has doubts on 1 of 6 places.", "PBEsol": 1.85, "RPBE": 1.68}, {"member": "amorphous Ta₄₀W₃₅Si₂₅", "note": "In 1 of 6 places it took a host atom's site. Its record has doubts on 4 of 6 places.", "PBEsol": 1.23, "RPBE": 1.19}, {"member": "amorphous Ta₅₀C₂₅N₂₅", "note": "Its record has doubts on 2 of 6 places.", "r²SCAN": 2.46, "PBEsol": 2.52, "RPBE": 2.28}, {"member": "amorphous Ta₅₀Si₂₀N₃₀", "note": "In 1 of 6 places it took a host atom's site. Its record has doubts on 1 of 6 places.", "r²SCAN": 1.64, "PBEsol": 1.61}, {"member": "amorphous Ta₇₅Si₂₅", "note": "In 2 of 6 places it took a host atom's site.", "r²SCAN": 1.32, "RPBE": 1.24}, {"member": "amorphous TiB₂", "note": "In 3 of 6 places it took a host atom's site. Its record has doubts on 3 of 6 places.", "r²SCAN": 2.78, "PBEsol": 2.73, "RPBE": 2.6}, {"member": "amorphous TiN", "note": "Its record has doubts on 2 of 4 places.", "r²SCAN": 2.36, "PBEsol": 2.38, "RPBE": 2.17}, {"member": "amorphous TiSi", "note": "In 1 of 6 places it took a host atom's site.", "r²SCAN": 1.63, "PBEsol": 1.53, "RPBE": 1.48}, {"member": "amorphous Ti₃₅Al₁₅N₅₀", "r²SCAN": 2.17, "PBEsol": 2.31, "RPBE": 1.98}, {"member": "amorphous Ti₃₅Si₂₂N₄₃"}, {"member": "amorphous Ti₃₇Al₂₇C₃₆", "note": "In 3 of 6 places it took a host atom's site. Its record has doubts on 2 of 6 places.", "r²SCAN": 1.23, "PBEsol": 1.27, "RPBE": 1.21}, {"member": "amorphous Ti₃₈B₂₅N₃₇", "note": "In 1 of 6 places it took a host atom's site. Its record has doubts on 1 of 6 places.", "r²SCAN": 2.41, "PBEsol": 2.48, "RPBE": 2.25}, {"member": "amorphous Ti₄₂C₁₇N₄₁", "note": "Its record has doubts on 1 of 6 places.", "PBEsol": 1.25, "RPBE": 1.21}, {"member": "amorphous Ti₄₂Si₈N₅₀", "note": "In 1 of 6 places it took a host atom's site. Its record has doubts on 1 of 6 places.", "r²SCAN": 1.73, "PBEsol": 1.62, "RPBE": 1.72}, {"member": "amorphous Ti₄₇N₃₃O₂₀", "PBEsol": 1.49, "RPBE": 1.6}, {"member": "amorphous Ti₆₀Ni₄₀"}, {"member": "amorphous VN"}, {"member": "amorphous WN", "r²SCAN": 1.53, "PBEsol": 1.38, "RPBE": 1.41}, {"member": "amorphous WSi₂", "note": "Its record has doubts on 1 of 6 places.", "r²SCAN": 1.39, "PBEsol": 1.32, "RPBE": 1.23}, {"member": "amorphous W₂C", "note": "In 3 of 6 places it took a host atom's site. Its record has doubts on 3 of 6 places.", "PBEsol": 2.36, "RPBE": 2.19}, {"member": "amorphous W₂N", "note": "In 1 of 6 places it took a host atom's site. Its record has doubts on 1 of 6 places.", "r²SCAN": 1.53, "PBEsol": 1.48}, {"member": "amorphous W₃₆Si₁₄N₅₀", "note": "In 1 of 6 places it took a host atom's site. Its record has doubts on 2 of 6 places.", "PBEsol": 1.87}, {"member": "amorphous W₃₉Si₂₃N₃₈", "note": "Its record has doubts on 3 of 6 places.", "r²SCAN": 2.18, "PBEsol": 2.19, "RPBE": 1.94}, {"member": "amorphous W₄N", "note": "In 1 of 6 places it took a host atom's site. Its record has doubts on 1 of 6 places.", "PBEsol": 1.95, "RPBE": 1.92}, {"member": "amorphous W₅₀Si₂₀N₃₀", "note": "Its record has doubts on 2 of 6 places.", "PBEsol": 1.76, "RPBE": 1.63}, {"member": "amorphous W₆₄B₂₀N₁₆", "note": "In 1 of 6 places it took a host atom's site. Its record has doubts on 1 of 6 places.", "PBEsol": 2.45, "RPBE": 2.25}, {"member": "amorphous Zr₄₁Si₁₁N₄₈", "note": "In 1 of 6 places it took a host atom's site.", "PBEsol": 1.48, "RPBE": 1.39}]}, {"quantity": "the mean energy at that hop's top, against the guest's element, in eV", "methods_and_checks": [{"for": ["amorphous Al₆₀Ti₄₀", "amorphous Co₅₀Ta₅₀", "amorphous Co₅₀Ti₅₀", "amorphous Co₅₅W₄₅", "amorphous Cu₅₀Ta₅₀", "amorphous Cu₅₀Zr₅₀", "amorphous Ir₄₅Ta₅₅", "amorphous Ni₅₀Ta₅₀", "amorphous Ni₅₀Zr₅₀", "amorphous Ni₅₅W₄₅", "amorphous Ni₆₀Nb₄₀", "amorphous Ru₅₀Ta₅₀", "amorphous Ru₅₀Ti₅₀", "amorphous Ru₅₀Zr₅₀", "amorphous Ru₇₀Ta₃₀", "amorphous Ti₆₀Ni₄₀"], "about": "Plane-wave PAW DFT, on paths that a learned potential proposed, in cells of 100 to 120 atoms that learned potentials quenched. The other methods are single points on them, and PBEsol's and RPBE's are scaled to their own volumes. This missed its check. In 16 scored cases in glasses of metals alone, the main method's mean barrier was on average 48% from the measured activation energy of diffusion (Hahn et al., 1987; Dörner and Mehrer, 1991; Sharma et al., 1994; Faupel et al., 2003; Rigoni et al., 2024), and too low in all, where our mark was 20%. So these single hops' barriers and rates shouldn't be taken for those of long-range diffusion. Changes between guests in one glass were off by a mean of 0.18 eV, or 65% of their measured size, and 8 of the 8 over 0.3 eV had the right sign. Ag's mean barrier in CuZr was 32% over a doubtful measurement that we had set aside beforehand. No solution energy was checked. Sites differ, so in nitrides and carbides a case's mean solution energy has a standard error of about 0.24 eV (34% of its typical size), and its mean barrier one of 0.23 eV (18%). In other hosts those are 0.16 eV (26%) and 0.18 eV (16%)."}, {"for": ["amorphous Co₂₀Fe₆₀B₂₀", "amorphous Co₆₉W₁₄P₁₇", "amorphous Ni₈₀P₂₀", "amorphous Pd₇₈Cu₆Si₁₆", "amorphous Pd₈₀Si₂₀", "amorphous Ru₇₂B₂₈", "amorphous Ru₈₀P₂₀"], "about": "Plane-wave PAW DFT, on paths that a learned potential proposed, in cells of 100 to 120 atoms that learned potentials quenched. The other methods are single points on them, and PBEsol's and RPBE's are scaled to their own volumes. This missed its check. In 16 scored cases in Pd–Cu–Si and Fe–Ni–B glasses, the main method's mean barrier was on average 58% from the measured activation energy of diffusion (as tabulated by Faupel et al., Rev. Mod. Phys., 2003), and too low in all, where our mark was 25%. So these single hops' barriers and rates shouldn't be taken for those of long-range diffusion. Changes between guests in one glass were off by a mean of 0.84 eV, or 95% of their measured size, and 29 of the 45 over 0.3 eV had the right sign. No solution energy was checked. Sites differ, so in nitrides and carbides a case's mean solution energy has a standard error of about 0.24 eV (34% of its typical size), and its mean barrier one of 0.23 eV (18%). In other hosts those are 0.16 eV (26%) and 0.18 eV (16%)."}, {"for": ["amorphous Hf₄₁Si₁₁N₄₈", "amorphous MoN", "amorphous Mo₂C", "amorphous Mo₃₆Si₁₈N₄₆", "amorphous NbN", "amorphous Ru₃₇Ta₃₇N₂₆", "amorphous Ru₄₆W₂₈N₂₆", "amorphous TaB₂", "amorphous TaC", "amorphous TaN", "amorphous Ta₂N", "amorphous Ta₃₆Si₁₄N₅₀", "amorphous Ta₃₉Al₁₄N₄₇", "amorphous Ta₄N", "amorphous Ta₄N₅", "amorphous Ta₄₀W₃₅Si₂₅", "amorphous Ta₅₀C₂₅N₂₅", "amorphous Ta₅₀Si₂₀N₃₀", "amorphous Ta₇₅Si₂₅", "amorphous TiB₂", "amorphous TiN", "amorphous TiSi", "amorphous Ti₃₅Al₁₅N₅₀", "amorphous Ti₃₅Si₂₂N₄₃", "amorphous Ti₃₇Al₂₇C₃₆", "amorphous Ti₃₈B₂₅N₃₇", "amorphous Ti₄₂C₁₇N₄₁", "amorphous Ti₄₂Si₈N₅₀", "amorphous Ti₄₇N₃₃O₂₀", "amorphous VN", "amorphous WN", "amorphous WSi₂", "amorphous W₂C", "amorphous W₂N", "amorphous W₃₆Si₁₄N₅₀", "amorphous W₃₉Si₂₃N₃₈", "amorphous W₄N", "amorphous W₅₀Si₂₀N₃₀", "amorphous W₆₄B₂₀N₁₆", "amorphous Zr₄₁Si₁₁N₄₈"], "about": "Plane-wave PAW DFT, on paths that a learned potential proposed, in cells of 100 to 120 atoms that learned potentials quenched. The other methods are single points on them, and PBEsol's and RPBE's are scaled to their own volumes. This missed its check. It rests on three loose measurements of Cu's activation energy, with a mark of 25% on average. The last probably includes the energy of solution, and our mean top over the element is 58% under it. We found no value that we could use for amorphous Ta–N, Ta–Si–N, Ti–Si–N, W–N or a carbide. In 32 scored cases in metallic glasses the same barrier was on average 53% off, and too low in all. So these single hops' barriers and rates shouldn't be taken for those of long-range diffusion. No solution energy was checked. Sites differ, so in nitrides and carbides a case's mean solution energy has a standard error of about 0.24 eV (34% of its typical size), and its mean barrier one of 0.23 eV (18%). In other hosts those are 0.16 eV (26%) and 0.18 eV (16%)."}]}]}